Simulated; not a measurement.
{"material": "amorphous Sn₄₂Zn₂₇Al₂₅Ga₆ oxide", "nominal_atomic_percent": {"Al": 9.71, "Ga": 2.33, "O": 61.17, "Sn": 16.31, "Zn": 10.49}, "how_its_cells_were_made": "The learned potential PET-MAD-S 1.6 cooled 6 melts of about 99 atoms (starting temperature 3200 to 3500 K) at 71 to 77 K/ps, with its pressure corrected to DFT's, to 45% of their starting temperature, and then to 300 K in a few ps. VASP, in r²SCAN+rVV10 without spin, then relaxed each glass's atoms and volume at 0 K. Springs kept the hot anions from pairing. So fast a quench leaves more disorder than a real glass has, and the composition may really crystallise or unmix.", "cell": "Number 5 of 6. One cell's values scatter about the glass's.", "atoms_in_the_cell": {"Al": 9, "Ga": 3, "O": 60, "Sn": 16, "Zn": 10}, "structure": {"method": "A learned potential's quench, last relaxed in r²SCAN+rVV10 by our DFT code.", "cubic_cell_side_angstrom": 10.627, "positions_angstrom": {"Al": [[3.05, 9.86, 4.74], [10.22, 8.3, 8.35], [5.03, 7.25, 4.6], [9.91, 5.66, 7.21], [9.38, 2.31, 1.63], [10.21, 3.76, 9.78], [0.94, 6.55, 10.16], [1.35, 1.25, 10.46], [7.17, 3.57, 10.61]], "Ga": [[10.16, 1.04, 7.54], [6.95, 6.39, 2.59], [6.47, 0.81, 1.24]], "O": [[1.28, 10.37, 4.77], [6.4, 8.4, 7.74], [2.29, 8.07, 5.15], [10.08, 6.41, 8.88], [6.82, 5.95, 9.11], [0.94, 8.38, 9.48], [1.98, 6.14, 8.65], [5.99, 7.82, 3.18], [0.4, 7.77, 3.24], [7.7, 2.3, 1.1], [10.1, 6.64, 0.75], [4.81, 1.75, 1.15], [3.41, 4.08, 1.47], [1.44, 5.5, 2.84], [6.42, 4.29, 6.84], [1.78, 1.68, 1.62], [2.27, 2.98, 7.16], [2.93, 9.23, 2.94], [2.27, 10.34, 0.31], [5.79, 4.55, 0.5], [4.63, 7.83, 10.17], [2.25, 7.24, 0.69], [6.7, 0.67, 3.18], [6.25, 2.64, 9.42], [5.15, 9.94, 1.55], [8.49, 1.49, 8.28], [6.41, 0.22, 7.33], [3.36, 0.05, 6.36], [0.32, 7.59, 6.77], [6.5, 4.7, 3.06], [8.98, 9.33, 4.84], [8.66, 4.43, 10.3], [4.76, 8.95, 5.19], [9.6, 1.2, 2.94], [10.43, 1.87, 5.94], [9.62, 9.86, 7.59], [1.52, 2.96, 4.01], [1.04, 0.85, 8.65], [8.5, 6.66, 6.87], [4.48, 6.27, 6.6], [7.06, 10.31, 10.46], [7.16, 2.13, 5.4], [10.41, 4.02, 8.02], [3.24, 8.38, 7.83], [2.36, 5.09, 5.97], [3.89, 0.67, 3.83], [8.55, 6.44, 3.53], [4.68, 2.28, 7.22], [10.23, 5.08, 5.56], [10.1, 3.88, 2.18], [10.37, 2.17, 0.05], [4.68, 3.61, 4.73], [4.04, 10.47, 8.96], [7.21, 7.11, 0.93], [8.71, 8.42, 9.37], [6.53, 6.58, 5.25], [0.99, 4.59, 10.53], [4.11, 4.51, 8.87], [2.73, 2.31, 9.76], [3.89, 6.36, 3.59]], "Sn": [[4.82, 9.53, 7.24], [6.54, 6.39, 7.23], [4.41, 3.21, 10.47], [0.87, 3.61, 5.81], [6.72, 2.26, 7.45], [2.38, 7.34, 2.71], [8.46, 6.56, 10.13], [10.16, 5.96, 2.62], [7.76, 10.03, 8.6], [1.56, 3.66, 2.06], [0.26, 8.71, 5.01], [2.98, 1.25, 7.92], [4.15, 4.16, 6.62], [2.4, 6.91, 6.84], [3.43, 0.34, 1.88], [2.89, 8.75, 9.84]], "Zn": [[8.3, 0.73, 4.31], [5.75, 9.67, 3.44], [0.54, 1.28, 4.01], [4.54, 4.57, 2.96], [5.02, 6.0, 9.96], [5.36, 1.77, 4.41], [6.78, 4.12, 4.85], [2.08, 4.23, 8.83], [8.18, 7.6, 5.1], [6.09, 8.66, 0.46]]}}, "density": {"method": "The volume that VASP's r²SCAN+rVV10 gave after the learned potential's quench.", "known_error": "It was 4% from the measured density (root mean square) in 45 oxide glasses and dense films.", "g_per_cm3": 5.49}, "thermal_conductivity": {"method": "Calculated by the harmonic theory of Allen and Feldman, in r²SCAN+rVV10 without spin, by our plane-wave PAW DFT code. That relaxed the cell's atoms again at its volume, to 0.003 eV/Å, and found its force constants by perturbation theory, at 500 eV and Γ. They were interpolated to 4×4×4 wavevectors, with the long-ranged forces of the Born charges. A mode's diffusivity sums its couplings to the others by the heat flux, and we gave that sum's delta function a Gaussian's standard deviation of 1.2 meV, which is four spacings of the lower half of the modes. The modes have Bose–Einstein statistics, and the structure is frozen at every temperature. Anharmonicity, the long free paths of sound waves, any electrons' heat and a film's interfaces are left out.", "known_error": "It usually reads low, and it failed its check on films. For about 55 bulk oxide glasses at room temperature, it gave a median 0.8 of the measured value, and 0.65 to 1.1 for eight in ten. About a quarter of those were measured as diffusivities, which we multiplied by our own heat capacities. For 19 oxide and nitride films the median was 0.8 too, but that range was 0.5 to 1.6, and it predicted the changes between one laboratory's films no better than assuming none. In–Zn and In–Ga–Zn oxides read 0.45 to 0.75, and no oxide of Hf or Zr could be checked. Other temperatures are nearly unchecked, and the cold values can be much lower still, as Si₃N₄'s was at 100 K.", "at_300_k_w_per_m_k": 0.794, "along_x_y_and_z_at_300_k_w_per_m_k": [0.811, 0.857, 0.714], "by_temperature_w_per_m_k": {"100 K": 0.402, "150 K": 0.552, "200 K": 0.66, "250 K": 0.738, "300 K": 0.794, "400 K": 0.865, "500 K": 0.905, "600 K": 0.929}}, "dielectric_response": {"method": "Perturbation theory in r²SCAN+rVV10 by our DFT code, on a shifted 2×2×2 mesh, with the ions' part from the harmonic modes at Γ. One soft mode can dominate that part in a cell.", "known_error": "These weren't themselves checked against measurements. In 356 oxide cells both constants were a median 2% above those of a method in VASP, whose static constant erred by about 25% against measured oxides. That one was 1.6 to 1.8 times too high for five of nine films with much La or Zr, and only 0.4 to 0.6 of the four highest measured constants, those of Nb₂O₅, SrTa₂O₆, LaLuO₃ and a bismuth borate.", "electronic_dielectric_constant": 3.76, "static_dielectric_constant": 12.5, "mean_born_charges_e": {"Al": 2.9, "Ga": 3.0, "O": -2.01, "Sn": 4.0, "Zn": 2.12}}, "run_times": ["r²SCAN+rVV10 relaxation, perturbation theory with a field and Allen–Feldman sums in our DFT code (98 atoms): 516 s on 16 vCPUs (AMD EPYC)."]}